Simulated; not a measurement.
{"series": "Rh on In's site in different crystals, at a charge of 0, as a scatterer of heat", "what_changes": "the host, in order of its own conductivity", "about": "These values are gathered from the members' own records, and the series may have further members that aren't given here. A pair of members is compared in the methods that have both. The methods disagree on it if two put it in opposite orders, each by more than any stated margin, and it's otherwise too close to tell if one is within that margin. Signs are counted likewise. A percentage is null where the mean size is within the margin. Agreement between methods doesn't show that they're right.", "quantities": [{"quantity": "the thermal resistivity that 1e20 defects per cm³ add at 300 K, in m K/kW", "methods_and_checks": ["Each value is from VASP's force constants in that method, our T-matrix for one defect, and phono3py's Boltzmann equation, with our own sum over the three lowest branches. HSE06 and PBEsol take part of their force constants from r²SCAN, so the three aren't independent. Scattering by free carriers is left out, and for dopants that give them the measured added resistivity is typically four times r²SCAN's. For other impurities r²SCAN's is typically off by a factor of 1.6, either way. Both missed our pass mark of 1.5. Defects nearly always lower the conductivity, so the tally of signs says little here."], "members": [{"member": "In2O3", "note": "It's at 8a (0, 0, 0).", "r²SCAN": 2.78, "HSE06": 2.6, "PBEsol": 3.4}, {"member": "ordered InGaZnO4", "r²SCAN": 1.93, "HSE06": 1.88, "PBEsol": 2.33}], "agreement": {"all methods": {"on_each_member's_sign": {"agree": 2, "disagree": 0}, "on_each_pair's_order": {"agree": 1, "disagree": 0}}, "HSE06 against r²SCAN": {"on_each_member's_sign": {"agree": 2, "disagree": 0}, "on_each_pair's_order": {"agree": 1, "disagree": 0}, "mean_difference": -0.115, "mean_absolute_difference_as_percent_of_the_mean_size": 4.9, "mean_absolute_difference_in_changes_between_members_as_percent_of_their_mean_size": 15.3}, "PBEsol against r²SCAN": {"on_each_member's_sign": {"agree": 2, "disagree": 0}, "on_each_pair's_order": {"agree": 1, "disagree": 0}, "mean_difference": 0.51, "mean_absolute_difference_as_percent_of_the_mean_size": 21.7, "mean_absolute_difference_in_changes_between_members_as_percent_of_their_mean_size": 25.9}}}, {"quantity": "the fall in the conductivity, as a mean over directions, at 300 K with 1e20 defects per cm³, in per cent", "methods_and_checks": ["Each value is from VASP's force constants in that method, our T-matrix for one defect, and phono3py's Boltzmann equation, with our own sum over the three lowest branches. HSE06 and PBEsol take part of their force constants from r²SCAN, so the three aren't independent. Scattering by free carriers is left out, and for dopants that give them the measured added resistivity is typically four times r²SCAN's. For other impurities r²SCAN's is typically off by a factor of 1.6, either way. Both missed our pass mark of 1.5. Defects nearly always lower the conductivity, so the tally of signs says little here."], "members": [{"member": "In2O3", "note": "It's at 8a (0, 0, 0).", "r²SCAN": 3.5, "HSE06": 3.1, "PBEsol": 4.0}, {"member": "ordered InGaZnO4", "r²SCAN": 4.5, "HSE06": 4.6, "PBEsol": 5.1}], "agreement": {"margin": 1.0, "all methods": {"on_each_member's_sign": {"agree": 2, "disagree": 0}, "on_each_pair's_order": {"agree": 0, "disagree": 0, "too_close_to_tell": 1}}, "HSE06 against r²SCAN": {"on_each_member's_sign": {"agree": 2, "disagree": 0}, "on_each_pair's_order": {"agree": 0, "disagree": 0, "too_close_to_tell": 1}, "mean_difference": -0.15, "mean_absolute_difference_as_percent_of_the_mean_size": 6.2, "mean_absolute_difference_in_changes_between_members_as_percent_of_their_mean_size": null}, "PBEsol against r²SCAN": {"on_each_member's_sign": {"agree": 2, "disagree": 0}, "on_each_pair's_order": {"agree": 0, "disagree": 0, "too_close_to_tell": 1}, "mean_difference": 0.55, "mean_absolute_difference_as_percent_of_the_mean_size": 13.7, "mean_absolute_difference_in_changes_between_members_as_percent_of_their_mean_size": null}}}, {"quantity": "the guest's mean stiffness against being moved alone, as a change in per cent from that of the atom that it replaces", "methods_and_checks": ["Each value is from VASP's force constants in that method, our T-matrix for one defect, and phono3py's Boltzmann equation, with our own sum over the three lowest branches. HSE06 and PBEsol take part of their force constants from r²SCAN, so the three aren't independent. Scattering by free carriers is left out, and for dopants that give them the measured added resistivity is typically four times r²SCAN's. For other impurities r²SCAN's is typically off by a factor of 1.6, either way. Both missed our pass mark of 1.5."], "members": [{"member": "In2O3", "note": "It's at 8a (0, 0, 0).", "r²SCAN": 71.0, "HSE06": 79.0, "PBEsol": 90.0}, {"member": "ordered InGaZnO4", "r²SCAN": 79.0, "HSE06": 86.0, "PBEsol": 99.0}], "agreement": {"margin": 2.0, "all methods": {"on_each_member's_sign": {"agree": 2, "disagree": 0}, "on_each_pair's_order": {"agree": 1, "disagree": 0}}, "HSE06 against r²SCAN": {"on_each_member's_sign": {"agree": 2, "disagree": 0}, "on_each_pair's_order": {"agree": 1, "disagree": 0}, "mean_difference": 7.5, "mean_absolute_difference_as_percent_of_the_mean_size": 10.0, "mean_absolute_difference_in_changes_between_members_as_percent_of_their_mean_size": 12.5}, "PBEsol against r²SCAN": {"on_each_member's_sign": {"agree": 2, "disagree": 0}, "on_each_pair's_order": {"agree": 1, "disagree": 0}, "mean_difference": 19.5, "mean_absolute_difference_as_percent_of_the_mean_size": 26.0, "mean_absolute_difference_in_changes_between_members_as_percent_of_their_mean_size": 12.5}}}]}